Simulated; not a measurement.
{"material": "amorphous SiO₂/largely crystalline HfO₂ with an oxide layer of 75% Nb and 25% Mo", "family": "dipole layers between amorphous silica and largely crystalline hafnia", "design": {"dopant": "Mo", "codopant": "Nb", "share": 75}, "added_cations_1e14_per_cm2": {"Mo": 1.81, "Nb": 5.44}, "method": "Learned potentials made this structure. NEP89 quenched the two films, and PET-MAD relaxed them, and then, with every mass set to 25 u, melted the middle of the stack at 5000 K, held it at 3200 K for 4.5 ps, cooled it to 1400 K in 9 ps and then to 100 K, and relaxed it. r²SCAN at 500 eV (PAW, Γ point, dipole correction) then relaxed it for up to 12 steps, towards 0.12 eV/Å. Atoms tagged 0 stayed where the potentials put them, and those tagged 2 moved as one body. The undoped stacks' and crystalline oxides' values were calculated beforehand in the DFT code, with the same PAW files. A threshold shift is the vacuum step of a blank, which is the same stack with a layer of HfO₂, less this stack's.", "check_against_measurements": "This method missed its check: for six elements, differences between mean shifts were 0.32 V off, where 0.25 was allowed and predicting no change gives 0.44. That supports a large change's direction, and not its size. The other quantities are unchecked. No measured shift was compared for Mo. No measured shift was compared for Nb.", "limits": "There is no silicon channel, gate metal or fixed charge, and the layer was put at the interface by hand. The potentials have no explicit long-range electrostatics. PET-MAD's energies favour large dipoles more than r²SCAN's do, so it probably exaggerates differences between layers. The slab's free faces can set its gap. The melt's height is fixed by an assumed volume for each oxide, which the added thickness mostly repeats.", "note": "This is one small glass. Its step scatters from glass to glass by 0.6 to 1.2 V, depending on the layer, so only the mean of many is a prediction. A state's shares are as the DFT code divides it among the atoms, and another division would give other shares.", "zero_of_the_shifts": "The blank only adds HfO₂ to HfO₂, which should shift nothing, yet its vacuum step lies 0.26 ± 0.05 V from that of the stack with no layer, for an unknown cause. So the zero of these shifts is unsure by about that much, and those from the blank were mostly more negative than the measured ones. This layer's mean shift is negative from the blank and positive from the stack with no layer, so the calculation doesn't show which way it moves a threshold.", "threshold_shift_of_all_cells_V": {"mean": -0.178, "standard_error": 0.065, "cells": 124, "mean_from_the_stack_with_no_layer": 0.084}, "r2SCAN": {"vacuum_step_hafnia_less_silica_eV": -0.53, "slab_gap_eV": 2.068, "highest_filled_state_shares": {"Si": 0.0, "O": 0.95, "Hf": 0.05, "Mo": 0.0, "Nb": 0.0}, "lowest_empty_state_shares": {"Si": 0.01, "O": 0.4, "Hf": 0.01, "Mo": 0.55, "Nb": 0.03}, "threshold_shift_V": -0.889, "largest_force_left_eV_per_angstrom": 0.119, "dopants": {"Mo": {"effective_coordination_number": 4.09, "oxygen_bond_angstrom": 1.788, "share_of_its_oxygens_on_Si": 0.25, "share_of_its_oxygens_on_Hf": 0.25}, "Nb": {"effective_coordination_number": 4.99, "oxygen_bond_angstrom": 1.937, "share_of_its_oxygens_on_Si": 0.22, "share_of_its_oxygens_on_Hf": 0.39}}, "Si_O_Si_bridges": 44, "oxygens_on_one_Si": 8, "O_O_bonds": 0}, "structure_from_the_learned_potentials": {"cell_angstrom": [10.5, 10.5, 30.0], "elements": "Si O O Si Si Si Si O O Si Si O Si O O O O O O Si O O Si O O O O Si O Si O Si O O O O O O Si O O O Si O Si O Si Si O Si O Si Si O O Si O O O O O O O Si O Si O O O O O O O O O Hf Hf Hf O O O Hf O Hf O Hf O Hf Hf Hf O O O Hf O O Hf Hf O O Hf Hf O O O Hf O O Hf O O Hf O O O O O Hf Hf O O Hf O O Hf O O Hf Hf O O O O O O O O O O O Hf O O O O O Mo Nb O O Nb O O O O O Mo O O O O O Nb O O O Nb Nb Nb O O O O", "tags": "00011000001101010111011001100101111101110100111110001101111001001010101012121222221222212211211211212121112211121121212211221222211121121121112211111111111111111111111111111", "positions_angstrom": [[0.76, 0.581, 5.858], [4.452, 4.374, 8.024], [8.65, 3.185, 6.748], [2.139, 3.512, 14.667], [10.204, 4.89, 10.354], [4.683, 7.5, 6.558], [5.706, 1.906, 5.951], [0.191, 9.733, 6.565], [2.17, 0.05, 5.206], [8.631, 1.666, 6.158], [6.152, 6.896, 10.507], [4.582, 6.77, 10.172], [9.533, 9.768, 7.708], [10.344, 3.164, 19.232], [4.379, 6.017, 5.945], [8.226, 1.239, 13.419], [1.183, 1.844, 6.784], [1.62, 0.278, 10.634], [8.222, 3.655, 15.782], [8.039, 1.429, 11.831], [5.341, 3.475, 5.686], [5.614, 10.055, 9.274], [7.624, 4.515, 11.948], [3.704, 10.429, 7.461], [3.813, 7.754, 7.914], [4.227, 10.257, 11.486], [0.176, 6.451, 10.187], [9.352, 4.511, 7.351], [2.787, 3.875, 6.048], [2.282, 3.564, 11.66], [4.206, 8.718, 5.568], [6.948, 4.027, 14.917], [10.228, 9.942, 9.123], [4.794, 1.482, 21.212], [7.556, 2.941, 11.465], [9.477, 0.966, 11.148], [7.197, 1.58, 5.408], [6.24, 8.366, 11.241], [3.196, 4.381, 9.08], [6.543, 5.558, 11.321], [8.646, 0.603, 7.401], [3.448, 4.14, 10.663], [1.56, 3.396, 6.995], [2.054, 3.38, 8.54], [3.29, 7.164, 9.306], [2.146, 4.12, 13.155], [0.921, 7.589, 11.043], [3.113, 0.827, 10.927], [2.258, 8.032, 10.228], [7.62, 7.162, 7.707], [9.89, 1.242, 5.165], [4.726, 0.668, 8.491], [5.729, 9.873, 10.896], [2.776, 2.033, 11.941], [8.622, 8.436, 7.704], [0.06, 10.388, 10.61], [7.125, 6.891, 9.215], [3.823, 1.436, 9.592], [1.757, 4.913, 15.456], [9.582, 4.357, 8.947], [0.354, 4.46, 6.716], [1.063, 7.13, 12.602], [4.675, 0.869, 5.231], [4.265, 4.461, 6.4], [9.09, 5.004, 11.508], [3.661, 10.243, 5.836], [2.487, 5.826, 8.931], [8.454, 5.859, 7.122], [0.866, 3.894, 10.917], [5.608, 1.663, 7.568], [7.451, 4.677, 13.523], [6.298, 7.531, 6.82], [1.379, 7.261, 17.227], [6.536, 1.533, 24.832], [10.164, 5.051, 17.108], [5.098, 1.532, 23.307], [6.172, 1.385, 18.995], [10.354, 5.027, 23.302], [6.211, 10.281, 23.02], [8.981, 5.026, 24.771], [3.685, 6.787, 22.827], [10.348, 1.532, 23.304], [2.977, 4.976, 17.986], [5.096, 8.533, 23.312], [3.683, 10.285, 22.824], [7.684, 10.28, 24.405], [8.943, 3.272, 22.819], [3.438, 6.527, 20.729], [7.686, 6.78, 24.405], [7.687, 3.277, 24.402], [5.741, 8.113, 17.344], [7.931, 3.974, 18.87], [3.725, 8.537, 24.784], [3.735, 3.314, 20.683], [5.278, 3.254, 19.268], [8.937, 6.782, 22.82], [3.586, 10.391, 20.687], [8.563, 10.257, 20.75], [1.284, 8.532, 24.832], [10.042, 5.097, 21.21], [2.434, 6.782, 24.409], [8.958, 3.423, 20.701], [6.22, 3.28, 23.011], [7.585, 1.584, 20.507], [4.908, 10.254, 19.19], [6.307, 5.063, 19.632], [0.97, 3.28, 23.012], [6.542, 5.028, 24.832], [9.196, 3.295, 17.446], [2.25, 7.686, 19.758], [9.966, 6.956, 19.005], [2.436, 3.28, 24.406], [3.979, 6.737, 16.001], [2.472, 4.82, 20.678], [0.963, 6.782, 23.019], [4.632, 8.563, 21.122], [0.961, 10.283, 23.018], [8.812, 6.77, 20.718], [2.432, 10.283, 24.408], [8.977, 8.532, 24.775], [6.013, 5.141, 15.699], [6.034, 8.396, 19.493], [3.727, 1.532, 24.781], [3.692, 3.278, 22.823], [0.719, 8.662, 19.085], [6.212, 6.783, 23.021], [1.29, 5.029, 24.832], [10.348, 8.532, 23.304], [5.103, 5.029, 23.308], [10.153, 1.516, 21.157], [2.672, 1.874, 19.78], [7.376, 6.781, 19.21], [8.933, 10.282, 22.818], [4.97, 4.974, 21.235], [7.441, 8.552, 21.017], [6.537, 8.531, 24.835], [1.097, 2.321, 15.017], [7.838, 6.757, 16.486], [1.284, 1.535, 24.833], [7.398, 9.95, 18.894], [0.791, 1.38, 19.338], [9.822, 10.389, 19.149], [3.73, 5.031, 24.777], [8.977, 1.527, 24.777], [0.008, 8.943, 11.425], [7.39, 9.771, 16.28], [5.992, 7.021, 15.995], [4.761, 1.506, 15.343], [9.419, 0.278, 15.484], [10.42, 1.566, 17.294], [10.443, 8.21, 13.776], [6.867, 0.401, 11.385], [8.646, 8.848, 13.536], [6.054, 2.736, 14.606], [1.666, 10.141, 20.229], [10.184, 7.058, 15.115], [2.522, 5.983, 16.715], [7.834, 1.642, 17.711], [6.195, 7.922, 14.573], [10.059, 8.539, 21.043], [5.262, 1.444, 17.044], [0.969, 9.536, 14.518], [8.806, 0.002, 17.35], [1.528, 10.293, 17.559], [3.592, 3.067, 15.152], [7.57, 5.02, 21.131], [9.597, 6.794, 17.076], [1.188, 0.515, 15.86], [7.686, 10.22, 14.481], [5.841, 0.17, 14.346], [4.892, 6.606, 19.326], [9.806, 8.772, 17.29], [3.008, 0.538, 15.408]]}, "structure_after_r2SCAN": {"cell_angstrom": [10.5, 10.5, 30.0], "elements": "Si O O Si Si Si Si O O Si Si O Si O O O O O O Si O O Si O O O O Si O Si O Si O O O O O O Si O O O Si O Si O Si Si O Si O Si Si O O Si O O O O O O O Si O Si O O O O O O O O O Hf Hf Hf O O O Hf O Hf O Hf O Hf Hf Hf O O O Hf O O Hf Hf O O Hf Hf O O O Hf O O Hf O O Hf O O O O O Hf Hf O O Hf O O Hf O O Hf Hf O O O O O O O O O O O Hf O O O O O Mo Nb O O Nb O O O O O Mo O O O O O Nb O O O Nb Nb Nb O O O O", "tags": "00011000001101010111011001100101111101110100111110001101111001001010101012121222221222212211211211212121112211121121212211221222211121121121112211111111111111111111111111111", "positions_angstrom": [[0.76, 0.581, 5.858], [4.452, 4.374, 8.024], [8.65, 3.185, 6.748], [2.473, 3.629, 14.696], [10.239, 4.885, 10.357], [4.683, 7.5, 6.558], [5.706, 1.906, 5.951], [0.191, 9.733, 6.565], [2.17, 0.05, 5.206], [8.631, 1.666, 6.158], [6.18, 6.862, 10.525], [4.62, 6.71, 10.15], [9.533, 9.768, 7.708], [10.738, 3.3, 19.354], [4.379, 6.017, 5.945], [8.347, 1.158, 13.487], [1.183, 1.844, 6.784], [1.642, 0.285, 10.616], [8.642, 3.948, 15.909], [8.084, 1.389, 11.918], [5.341, 3.475, 5.686], [5.635, 10.077, 9.285], [7.678, 4.509, 12.019], [3.704, 10.429, 7.461], [3.813, 7.754, 7.914], [4.253, 10.265, 11.493], [0.231, 6.445, 10.25], [9.352, 4.511, 7.351], [2.787, 3.875, 6.048], [2.327, 3.574, 11.683], [4.206, 8.718, 5.568], [7.304, 4.187, 15.083], [10.215, 9.965, 9.124], [5.227, 1.616, 21.349], [7.58, 2.915, 11.618], [9.503, 0.954, 11.177], [7.197, 1.58, 5.408], [6.237, 8.35, 11.229], [3.202, 4.373, 9.083], [6.583, 5.552, 11.387], [8.646, 0.603, 7.401], [3.48, 4.124, 10.656], [1.56, 3.396, 6.995], [2.054, 3.38, 8.54], [3.321, 7.146, 9.31], [2.277, 4.167, 13.168], [0.989, 7.601, 11.079], [3.13, 0.831, 10.935], [2.314, 8.035, 10.228], [7.62, 7.162, 7.707], [9.89, 1.242, 5.165], [4.726, 0.668, 8.491], [5.757, 9.876, 10.91], [2.787, 2.033, 11.949], [8.622, 8.436, 7.704], [0.083, 10.383, 10.615], [7.142, 6.863, 9.219], [3.829, 1.439, 9.592], [2.25, 5.069, 15.489], [9.582, 4.357, 8.947], [0.354, 4.46, 6.716], [1.247, 7.204, 12.636], [4.675, 0.869, 5.231], [4.265, 4.461, 6.4], [9.112, 4.974, 11.486], [3.661, 10.243, 5.836], [2.497, 5.82, 8.935], [8.454, 5.859, 7.122], [0.905, 3.902, 10.943], [5.608, 1.663, 7.568], [7.626, 4.743, 13.595], [6.298, 7.531, 6.82], [1.795, 7.41, 17.358], [6.963, 1.682, 24.994], [10.647, 5.179, 17.241], [5.525, 1.681, 23.468], [6.566, 1.533, 19.156], [10.781, 5.176, 23.464], [6.637, 10.43, 23.181], [9.408, 5.175, 24.932], [4.112, 6.936, 22.988], [10.775, 1.68, 23.465], [3.514, 5.228, 17.995], [5.523, 8.682, 23.473], [4.11, 10.434, 22.985], [8.11, 10.429, 24.566], [9.37, 3.42, 22.98], [3.87, 6.68, 20.882], [8.113, 6.928, 24.566], [8.114, 3.425, 24.564], [6.186, 8.196, 17.519], [8.373, 4.176, 19.0], [4.152, 8.686, 24.946], [4.174, 3.466, 20.838], [5.72, 3.42, 19.432], [9.363, 6.93, 22.981], [4.012, 10.526, 20.846], [8.995, 10.419, 20.912], [1.711, 8.681, 24.993], [10.481, 5.242, 21.365], [2.86, 6.93, 24.57], [9.38, 3.579, 20.851], [6.646, 3.429, 23.172], [8.026, 1.757, 20.655], [5.327, 10.373, 19.35], [6.744, 5.229, 19.792], [1.397, 3.428, 23.173], [6.969, 5.177, 24.993], [9.591, 3.456, 17.577], [2.698, 7.862, 19.908], [10.444, 7.069, 19.166], [2.862, 3.428, 24.567], [4.392, 7.017, 16.027], [2.926, 4.974, 20.749], [1.39, 6.93, 23.18], [5.07, 8.718, 21.295], [1.388, 10.431, 23.179], [9.275, 6.92, 20.876], [2.858, 10.432, 24.57], [9.404, 8.68, 24.936], [6.354, 5.325, 15.821], [6.479, 8.553, 19.69], [4.153, 1.681, 24.942], [4.119, 3.427, 22.984], [1.158, 8.811, 19.211], [6.638, 6.931, 23.182], [1.717, 5.178, 24.993], [10.774, 8.681, 23.466], [5.53, 5.178, 23.469], [10.597, 1.673, 21.307], [3.084, 2.04, 19.934], [7.84, 6.951, 19.368], [9.36, 10.431, 22.979], [5.399, 5.127, 21.394], [7.874, 8.713, 21.194], [6.964, 8.68, 24.996], [1.43, 2.481, 15.168], [8.232, 6.841, 16.631], [1.711, 1.684, 24.994], [7.819, 10.126, 19.081], [1.2, 1.538, 19.502], [10.242, 10.546, 19.299], [4.157, 5.179, 24.938], [9.404, 1.675, 24.938], [0.065, 8.942, 11.414], [7.628, 10.05, 16.52], [6.425, 7.197, 16.122], [5.106, 1.626, 15.528], [9.704, 0.341, 15.613], [10.785, 1.687, 17.404], [10.784, 8.315, 13.917], [6.9, 0.381, 11.438], [9.018, 8.907, 13.721], [6.497, 2.814, 14.942], [2.096, 10.301, 20.339], [10.634, 7.211, 15.321], [2.959, 6.195, 16.741], [8.231, 1.822, 17.877], [6.753, 8.205, 14.755], [10.492, 8.696, 21.187], [5.544, 1.606, 17.264], [1.31, 9.71, 14.555], [9.191, 0.154, 17.507], [1.83, 10.326, 17.631], [3.967, 3.151, 15.007], [8.003, 5.171, 21.286], [10.002, 6.896, 17.254], [1.517, 0.636, 15.964], [7.909, 10.209, 14.686], [6.06, 0.254, 14.546], [5.342, 6.774, 19.507], [10.078, 8.879, 17.47], [3.333, 0.692, 15.608]]}, "run_times": ["melt and quench of 2 cells with the learned potential PET-MAD, 64 runs (173 atoms): 2,499 to 8,274 s each on 4 vCPUs (AMD EPYC, Intel Xeon).", "r²SCAN relaxation, 127 runs (173 atoms): 129 to 1,338 s each on 16 vCPUs (AMD EPYC, Intel Xeon).", "HSE06 single point, 4 runs (173 atoms): 445 to 1,099 s each on 16 vCPUs (AMD EPYC, Intel Xeon)."]}